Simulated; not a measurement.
{"formula": "MgVBO4", "space_group": "Cmcm", "property": "magnetocrystalline anisotropy and orbital moments", "method": {"name": "r²SCAN with spin–orbit coupling, in the projected form, by second variation, without the spins' canting", "program": "dft", "known_error": "Our tests hardly cover such a crystal, and so don't give its error. r²SCAN has no unique form for spins that can tilt. On 60 random magnets with small cells, in the DFT code but with older PAW data and coarser k-meshes, the spin–orbit part in its multicollinear form, which we trust less, differed from the projected form's by a median of 21%, and had the other sign for 6."}, "notes": ["These values belong to the calculated collinear order, which may well not be the real one, and another order would have others.", "Spin–orbit coupling is added to the collinear state by second variation. In r²SCAN the spin moments within atomic spheres are V ±1.48 μB. This calculation leaves out the U, so its moments and gap differ from the ground state's. Without spin–orbit coupling, and on a rough k-mesh, the gap is about 1.1 eV.", "The anisotropy is for 0 K, and includes the dipolar energy. We haven't tested the orbital moments against measurements.", "The remaining notes are on the crystal's structure and ground state.", "In our tests on oxides, the gap in r²SCAN with a U missed measured ones by 0.5 eV on average, and was about as often too wide as too narrow.", "r²SCAN+U can choose the wrong magnetic order, or give one to a crystal that really has none."], "caution": "Some of these results are doubtful; see the notes after them.", "structure": {"cell": {"a": 5.234, "b": 7.91, "c": 6.052}, "sites": [["Mg", "4c", 0, 0.3304, 0.25], ["V", "4a", 0, 0, 0], ["B", "4c", 0, 0.6569, 0.25], ["O", "8f", 0, 0.2415, 0.5534], ["O", "8g", 0.2323, 0.5379, 0.25]], "relaxed_in": "r²SCAN+U (U = 1 eV on V)", "starting_structure": "a calculated one from the Alexandria database"}, "values": {"anisotropy_constant_MJ_per_m3": 0.066, "anisotropy_energy_meV_per_magnetic_atom": 0.026, "easy_axis": "[0.02 1 0]", "hard_axis": "[1 −0.01 0]", "direction_is_clear_of_the_known_error": false, "orbital_moments_μB": {"spins along [0.02 1 0]": {"V": -0.035}, "spins along c": {"V": -0.027}}}, "ground_state": {"method": "r²SCAN+U", "program": "dft", "energy_above_hull_meV_per_atom": 94, "magnetic_order": "antiferromagnetic"}, "notes_on_the_results": {"notes": ["In the calculated order, spins are opposed in all of the V–V pairs at 3.03 Å. The real crystal's pattern can be another.", "These values may be far off, even in sign, since it is an insulator whose V has 2 of one spin's d orbitals, and none of the other's, over 80% full.", "The easiest direction comes out as [0.02 1 0]. Spins along c cost 0.0256 meV per magnetic atom more, and along [1 −0.01 0], the hardest, 0.1209. The barrier between the first two is K = 0.066 MJ/m³. K is less than semilocal functionals usually miss by in an insulator, so which direction is easier isn't settled. The order has less symmetry than the crystal, and this is for the domain whose spins are reversed by the shortest step along [1 −1 0] and kept by that along [110].", "In meV per magnetic atom, the energy along c less that along [0.02 1 0] is made of +0.0063 from spin–orbit coupling in second variation and +0.0193 from the dipolar fields between the atoms (without a sample's shape). Half the change in each element's spin–orbit energy is Mg −0.0001, V +0.0031, B +0.0000, O +0.0033. That splits what two elements cause together equally between them, and would add up to the first part if second order were exact.", "Orbital moments are means over a site's atoms, projected on orthogonalised (Löwdin) atomic orbitals, in second variation, and positive where parallel to the atom's spin.", "The dipolar part is summed over the spin density of the run without spin–orbit coupling. It leaves out each atom's field on itself, taking an atom to be all the points that lie nearest to it. With touching spheres as the atoms, it would be +0.0151 meV per magnetic atom, in place of +0.0193.", "In its projected form, r²SCAN sees the spin density only along the direction that is being tested, so a tilt of the spins away from that direction has no exchange field. Symmetry lets the spins cant when they lie along some of these directions. The projected form leaves out the energy of that canting, which can exceed the whole anisotropy, and reverse its sign. Second variation in the multicollinear form, which includes canting but can also give an ion a false anisotropy, above all one of spin ½, would make the whole energy along c less that along [0.02 1 0] +0.0099 meV per magnetic atom, in place of +0.0256.", "The finest k-mesh has 320 points, with a smearing of 0.05 eV. The directions are compared by their free energies at that smearing. The PAW data and the cutoff, of 594 eV, are the defaults of the DFT code."]}, "run_times": {"this_property": ["r²SCAN single point (28 atoms, 40 k-points, spin-polarised): 22 s on 4 vCPUs (Intel Xeon).", "NumPy and SciPy, dipolar sum over the spin density: 16 s on 4 vCPUs (Intel Xeon).", "r²SCAN single point with force-theorem magnetic anisotropy, continued from the converged state, 3 runs (28 atoms, 40 k-points, spin-polarised): from 73 s to 5.0 min (320-point k-mesh for the non-self-consistent bands) on 4 vCPUs (Intel Xeon), summing to 10 min.", "Together these used 44 vCPU-minutes."]}}